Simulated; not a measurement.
{"formula": "Sr2PdAu3As4", "space_group": "P-4m2", "property": "Bader charges", "method": {"name": "r²SCAN, with Bader's analysis of the density", "program": "our DFT code", "known_error": "In our tests on over 100 crystals, our DFT code's and VASP's mean charges of an element differed by 0.01 e in the median, and by about 0.3 e at most, in perchlorates, where our DFT code's match a calculation with all the electrons."}, "notes": ["Sites are numbered by element in the order of the structure's list, and are given only where an element's atoms differ by 0.05 e or more.", "A Bader charge is not an oxidation state: in a salt it's usually smaller, and in an alloy it also counts how the atoms share the space.", "Our own script averages the atoms' charges, and gives any maximum of the density on a bond between two like atoms of a non-metal or metalloid to those atoms.", "Electrons between the atoms, as in an electride, count as an atom's unless the density has a maximum there.", "The values leave out spin–orbit coupling."], "values": {"mean_charges_e": {"Sr": 1.47, "Pd": -0.3, "Au": -0.56, "As": -0.24}, "charges_of_unlike_sites_e": {"Au1": -0.46, "Au2": -0.62, "As1": -0.18, "As2": -0.16, "As3": -0.31}, "mean_basin_volumes_Å3": {"Sr": 19.0, "Pd": 20.7, "Au": 24.1, "As": 21.4}}, "structure": {"cell": {"a": 4.543, "c": 10.491}, "sites": [["Sr", "2g", 0, 0.5, 0.2458], ["Pd", "1a", 0, 0, 0], ["Au", "1b", 0.5, 0.5, 0], ["Au", "2g", 0, 0.5, 0.6321], ["As", "1c", 0.5, 0.5, 0.5], ["As", "1d", 0, 0, 0.5], ["As", "2g", 0, 0.5, 0.873]], "relaxed_in": "r²SCAN", "starting_structure": "a calculated one from the Alexandria database"}, "ground_state": {"method": "r²SCAN", "program": "our DFT code", "energy_above_hull_meV_per_atom": 127, "magnetic_order": "none"}, "run_times": {"this_property": ["Our DFT code, r²SCAN single point with Bader charges (10 atoms, 384 k-points): 91 s on 4 vCPUs (Intel Xeon)."]}}